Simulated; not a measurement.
{"film": "amorphous TeO₂", "guest": "Sn", "charge": "+2", "method": "Plane-wave PAW DFT in our DFT code, at Γ, in fixed periodic cells with one added atom of the guest. Many starts were proposed by a learned potential, and r²SCAN found every structure here, with a cutoff of 330 eV, coarse grids and a held total spin. Energies are single points at those structures, with a free spin and the program's search for lower electronic states, in r²SCAN, r²SCAN+rVV10 and PBEsol at 570 eV, and in HSE06 and DD-PBE0 at 510 eV. (The cutoffs are smooth, and the program's warnings quote their upper ends, 10% higher.) Another method may prefer another site, spin or path than r²SCAN's. DD-PBE0 is PBE0 with 1/ε∞ of exact exchange, here 0.22. A full shell with a wide gap was tested for a magnetic state only in r²SCAN. There is no spin–orbit coupling, and no thermal or zero-point term. A cell's highest filled and lowest empty Kohn–Sham levels are given where they lie at the guest, shifted for its images, which can put them outside the gap.", "cells": "The film is modelled by 6 periodic cells, with no surface, which were chosen from 8 for a low energy and a wide gap. First the learned potential PET-MAD-S 1.6 quenched them from the melt at a median rate of about 50 K/ps, with springs to keep hot anions from pairing. r²SCAN, in an earlier build of our DFT code, then aged each by keeping whichever of over 100 local disturbances lowered it, and r²SCAN+rVV10 relaxed it to zero stress. This record uses 2 of them.", "check_against_measurements": "This film and charge haven't been checked. In the method's main check, which it missed, singly charged ions' barriers in SiO₂ and As₂Se₃ were about a quarter too low. Six looser comparisons were from 56% too low to 31% too high, and four disputed or doubtful measurements were missed by factors of 2 to 9.", "known_errors": "Cells' barriers scatter by a median 21% of their mean. A missed chain leaves a barrier too high, and a missed site too low. Searched twice as hard from another seed, 11 barriers under 2.8 eV moved by a mean of 7% (37% at worst). Higher ones are usually too high: 11 moved by a mean of 12% (39% at worst), mostly downwards. The RPA, at r²SCAN's structures, differed from 113 full shells' barriers by a mean of 4%, and VASP's r²SCAN from 14 barriers by 1%. In cells four times as large, 9 barriers at charge +1 moved by a mean of 1.4%, and 3 other saddles weren't found again. Real films have rarer and deeper traps, and other defects, than a few small cells do.", "film_alone": {"atoms_in_a_cell": {"O": 68, "Te": 34}, "density_g_per_cm3": 5.61, "r²SCAN_permittivity_at_Γ_as_a_median_of_three_cells": {"static": 24.56, "optical": 4.49}, "gap_at_Γ_eV": {"r²SCAN": 3.12, "r²SCAN+rVV10": 3.09, "PBEsol": 2.74, "HSE06": 3.91, "DD-PBE0": 4.42}}, "definitions": "A cell's barrier is the highest top on the lowest chain of hops found that takes the guest from its lowest site to a site at least 10 Å away, and counts from the lowest site. The search, in r²SCAN, pulled the guest from the low sites in many directions, ran elastic bands between some of them, converged the saddles that mattered, and relaxed to both sides of each. The other methods were run only at the first site and r²SCAN's one or two highest tops, so they can miss their own highest. It's that atom's own barrier, with no field and no other defect. The charge is the whole cell's, and the barrier has no correction for its images. The film's strain energy is that of its atoms as they stand, with the guest taken away, over the untouched film. Its lasting change compares the last site with the first, each emptied and relaxed. Two of the film's atoms count as bonded up to 0.33 Å over their covalent radii's sum, unless both are Si, Ge, B or P and they share two or more N, O or C neighbours. A bond is listed as broken or made only if their distance also changes by over 0.5 Å, and a metal's contacts with metals, Si or Ge aren't listed.", "this_charge's_mean_energy_over_the_stablest_at_mid-gap_eV": {"r²SCAN": 0.0, "HSE06": 0.09}, "methods_spread_percent_of_r²SCAN's": 13, "methods_agree_on_the_cells'_order": false, "by_cell": {"cell 1": {"search": "16 paths that a learned potential proposed, 338 pulls (129 of them drawing together atoms of the film that had lost a bond) and 7 bands met 191 sites and 54 converged saddles, in 18,038 force calls, of which the last 4,501 gained little or nothing. It had gone on from a lower site that was found after it first ended.", "r²SCAN": {"lowest_site": {"film's_bonds_changed": {"broken": {"Te–O": 27}, "made": {"Te–O": 25}}, "neighbours_Å": "O 2.00, O 2.12, O 2.16, O 2.17, O 2.23, O 2.28, Te 2.82", "guest's_Bader_charge_e": 2.28, "cell's_moment_μB": 0, "highest_filled_level": {"over_the_film's_valence_edge_eV": 0.28, "share_on_the_guest": 0.09}, "film's_strain_energy_eV": 6.58, "atoms_within_3.6_Å_of_the_guest_xyz": "O 0.98 0.31 1.72; O -1.21 1.74 0.15; O 1.85 -0.94 -0.60; O 1.35 1.53 -0.73; O -1.73 -0.40 1.35; O -0.11 -2.25 0.36; Te -1.57 -1.22 -2.00; Te 3.00 0.65 -0.68; Te -2.64 1.26 1.39; Te 0.09 -0.14 3.35; Te 1.60 -3.06 0.16; O -0.20 -0.85 -3.35"}, "highest_top": {"distance_from_the_lowest_site_Å": 4.7, "film's_bonds_changed_since_then": {"broken": {"Te–O": 5}, "made": {"Te–O": 7, "Te–Te": 1}}, "neighbours_Å": "O 2.09, O 2.17, O 2.47, O 2.48, O 2.63", "guest's_Bader_charge_e": 1.47, "cell's_moment_μB": 0, "highest_filled_level": {"over_the_film's_valence_edge_eV": 0.23, "share_on_the_guest": 0.33}, "film's_strain_energy_eV": 4.1, "atoms_within_3.6_Å_of_the_guest_xyz": "O 0.94 -1.69 -0.80; O -1.99 -0.63 -0.58; O 0.12 0.13 -2.46; O -0.88 -0.91 2.14; O 1.79 -0.60 1.82; Te -2.67 0.80 0.50; O -2.07 2.09 -0.99; Te 1.82 -1.13 -2.41; O 1.26 3.03 0.65; Te 2.88 1.42 1.12; Te 2.09 -2.37 1.27"}, "hops": [{"top_eV": 2.44, "neighbours_at_the_top_Å": "O 2.08, O 2.08, O 2.17", "next_site_eV": 1.23, "neighbours_there_Å": "O 2.06, O 2.09, O 2.13, O 2.63", "guest_moves_Å": 2.2, "film's_largest_move_Å": 1.4, "lesser_sites_passed": 1}, {"top_eV": 2.63, "neighbours_at_the_top_Å": "O 2.09, O 2.17, O 2.47, O 2.48, O 2.63", "next_site_eV": 2.07, "neighbours_there_Å": "O 2.09, O 2.15, O 2.22, O 2.35", "guest_moves_Å": 4.0, "film's_largest_move_Å": 1.6, "lesser_sites_passed": 1}, {"top_eV": 2.33, "neighbours_at_the_top_Å": "O 2.09, O 2.14, O 2.29, O 2.56", "next_site_eV": 0.44, "neighbours_there_Å": "O 2.04, O 2.17, O 2.24, O 2.63", "guest_moves_Å": 2.3, "film's_largest_move_Å": 1.5, "lesser_sites_passed": 4}, {"top_eV": 1.34, "neighbours_at_the_top_Å": "O 2.07, O 2.07, O 2.15", "next_site_eV": 1.12, "neighbours_there_Å": "O 2.07, O 2.10, O 2.15", "guest_moves_Å": 1.9, "film's_largest_move_Å": 1.5, "lesser_sites_passed": 3}, {"top_eV": 1.52, "neighbours_at_the_top_Å": "O 2.06, O 2.20, O 2.44, O 2.64", "next_site_eV": 1.07, "neighbours_there_Å": "O 2.02, O 2.12, O 2.15, Te 3.14", "guest_moves_Å": 0.2, "film's_largest_move_Å": 1.7}, {"top_eV": 1.95, "neighbours_at_the_top_Å": "O 2.01, O 2.05, O 2.53, Te 3.15", "next_site_eV": 1.77, "neighbours_there_Å": "O 2.02, O 2.02, O 2.13, Te 3.06", "guest_moves_Å": 1.2, "film's_largest_move_Å": 1.3, "lesser_sites_passed": 1}], "film's_bonds_changed_at_the_end": {"broken": {"Te–O": 3}, "made": {"Te–O": 6}}, "lasting_change_in_the_film_eV": 0.27}}, "cell 2": {"search": "163 pulls and 8 bands met 104 sites and 15 converged saddles, in 8,545 force calls, of which the last 4,205 gained little or nothing.", "r²SCAN": {"lowest_site": {"film's_bonds_changed": {"broken": {"Te–O": 2}, "made": {"Te–O": 1}}, "neighbours_Å": "O 2.20, O 2.22, O 2.30, O 2.34", "guest's_Bader_charge_e": 1.46, "cell's_moment_μB": 0, "highest_filled_level": {"over_the_film's_valence_edge_eV": -0.08, "share_on_the_guest": 0.36}, "film's_strain_energy_eV": 2.58, "atoms_within_3.6_Å_of_the_guest_xyz": "O 2.01 -0.84 -0.31; O -0.06 -2.04 0.87; O 1.56 1.68 0.02; O 0.18 -1.03 -2.09; O 1.10 -0.45 2.60; Te 3.19 0.90 -0.37; O -2.23 2.43 0.81; Te 1.64 -2.17 2.03; Te 1.93 -1.71 -2.34; Te -0.58 2.25 -2.68"}, "highest_top": {"distance_from_the_lowest_site_Å": 3.7, "film's_bonds_changed_since_then": {"broken": {"Te–O": 5}, "made": {"Te–O": 3}}, "neighbours_Å": "O 2.05, O 2.17, O 2.17, Te 3.21", "guest's_Bader_charge_e": 1.48, "cell's_moment_μB": 0, "highest_filled_level": {"over_the_film's_valence_edge_eV": -0.03, "share_on_the_guest": 0.28}, "lowest_empty_level": {"over_the_film's_valence_edge_eV": 2.34, "share_on_the_guest": 0.35}, "film's_strain_energy_eV": 3.33, "atoms_within_3.6_Å_of_the_guest_xyz": "O 1.91 -0.67 -0.35; O -1.23 -1.65 -0.70; O 1.18 1.21 1.36; O -2.58 0.91 -1.41; Te -1.82 2.58 -0.57; O 0.61 -1.62 -2.72; Te 2.82 1.64 0.64; O -2.67 1.63 1.13; Te -3.35 -0.54 -0.33; Te 2.34 -1.46 -2.03; O 0.32 -2.93 1.92; O 2.26 0.34 -2.74; Te -0.57 -3.08 -1.77; O 1.12 -3.31 -0.85"}, "hops": [{"top_eV": 2.34, "neighbours_at_the_top_Å": "O 2.05, O 2.17, O 2.17, Te 3.21", "next_site_eV": 0.96, "neighbours_there_Å": "O 2.07, O 2.17, O 2.33, Te 3.11, Te 3.20", "guest_moves_Å": 6.7, "film's_largest_move_Å": 1.9, "lesser_sites_passed": 2}, {"top_eV": 1.27, "neighbours_at_the_top_Å": "O 2.07, O 2.14, O 2.26, Te 3.06, Te 3.31", "next_site_eV": 0.69, "neighbours_there_Å": "O 2.11, O 2.16, O 2.24, O 2.28, Te 3.12", "guest_moves_Å": 2.1, "film's_largest_move_Å": 1.1, "lesser_sites_passed": 1}, {"top_eV": 1.87, "neighbours_at_the_top_Å": "O 2.13, O 2.23, O 2.24, Te 3.05", "next_site_eV": 0.96, "neighbours_there_Å": "O 2.13, O 2.14, O 2.23, O 2.54, O 2.57, Te 3.20", "guest_moves_Å": 3.5, "film's_largest_move_Å": 2.1, "lesser_sites_passed": 1}], "film's_bonds_changed_at_the_end": {"broken": {"Te–O": 4}, "made": {"Te–O": 3}}, "lasting_change_in_the_film_eV": -0.28}}}, "run_times": ["further relaxations at one charge, in r²SCAN at the searches' cutoff, in our DFT code, 2 runs (103 atoms): 85 to 93 s each on one H100.", "a stretch of the search for hops, in r²SCAN at the searches' cutoff, in our DFT code, 5 runs (103 atoms): 308 to 918 s each on one H100.", "searches for saddles and their ends with a learned potential, and not DFT, 4 runs (103 atoms): 354 to 762 s each on one shared H100.", "saddles from proposed paths, in r²SCAN at the searches' cutoff, in our DFT code, 2 runs (103 atoms): 129 to 199 s each on one H100.", "relaxations of the film with the guest taken out, in r²SCAN at the searches' cutoff, in our DFT code, 3 runs (102 atoms): 656 to 1,190 s each on 4 vCPUs (AMD EPYC 9755).", "single points in r²SCAN, with the search for lower states, in our DFT code, 8 runs (102 to 103 atoms): 154 to 635 s each on 8 vCPUs (AMD EPYC 9755).", "single points in r²SCAN, then r²SCAN+rVV10, then PBEsol, with the search for lower states, in our DFT code, 5 runs (103 atoms): 123 to 187 s each on 8 vCPUs (AMD EPYC 9755).", "single points in HSE06, then DD-PBE0, with the search for lower states, in our DFT code, 5 runs (103 atoms): 15 to 49 s each on one H100."]}